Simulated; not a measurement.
{"formula": "K2ReH9", "space_group": "P-62m", "property": "the gap in a hybrid made for molecules, with unscreened exchange at long range", "method": {"name": "a long-range corrected hybrid, starting from the crystal as relaxed in r²SCAN", "program": "dft", "settings": {"hybrid": "LC-wPBE"}, "run_in": "LC-ωPBE", "as_run": ["The DFT code calculated the crystal as relaxed in r²SCAN, with no atom moved, in LC-ωPBE, which has no exact exchange at short range and 100% at long range, on PBE."], "in_general": "CAM-B3LYP (Yanai et al., 2004) and LC-ωPBE (Vydrov and Scuseria, 2006) lack a crystal's screening. Spin–orbit coupling and zero-point motion are left out. Allowing for those, in our tests CAM-B3LYP's gaps were 1 to 3 eV too wide in semiconductors and main-group oxides, and LC-ωPBE's 4 to 5, reaching 5 and 7 with partly filled d shells. CAM-B3LYP was within about 1 eV in alkali halides and alkaline-earth fluorides. The DFT code gives the levels and the moments. Our own scripts find the band edges, taking levels between the k-mesh's points from a like hybrid of shorter range."}, "notes": ["The DFT code calculated the crystal as relaxed in r²SCAN, with no atom moved, in LC-ωPBE, which has no exact exchange at short range and 100% at long range, on PBE."], "values": {"band_gap_by_LC-ωPBE_in_eV": 11.79}, "structure": {"cell": {"a": 9.508, "c": 5.516}, "sites": [["K", "3f", 0.408, 0, 0], ["K", "3g", 0.7372, 0, 0.5], ["Re", "1a", 0, 0, 0], ["Re", "2d", "1/3", "2/3", 0.5], ["H", "3f", 0.8241, 0, 0], ["H", "6i", 0.1271, 0, 0.2155], ["H", "6k", 0.1435, 0.51, 0.5], ["H", "12l", 0.2228, 0.6909, 0.2786]], "relaxed_in": "r²SCAN", "starting_structure": "a measured one from the Crystallography Open Database"}, "notes_on_the_results": {"notes": ["Band gap (LC-ωPBE): 11.79 eV, indirect, from A to Γ. The least direct gap is 11.91 eV, at H. r²SCAN's own gap is 5.66 eV, from L to K, and its least direct gap is 5.75 eV."]}, "run_times": {"this_calculation": ["LC-ωPBE single point (36 atoms, 16 k-points): 26 s on 16 vCPUs (AMD EPYC).", "The DFT code, double-range-separated hybrid single point with band energies (36 atoms, 16 k-points, bands at 2 k-points): 44 s on 16 vCPUs (AMD EPYC).", "Together these used 19 vCPU-minutes."]}}